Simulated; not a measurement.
{"material": "amorphous Zn₂₈Ga₂₇In₂₃Sn₂₂ oxide", "nominal_atomic_percent": {"Ga": 10.93, "In": 9.31, "O": 59.51, "Sn": 8.91, "Zn": 11.34}, "how_its_cells_were_made": "The learned potential PET-MAD-S 1.6 cooled 6 melts of about 99 atoms (starting temperature 3400 to 3800 K) at 76 to 240 K/ps, with its pressure corrected to DFT's, to 45% of their starting temperature, and then to 300 K in a few ps. VASP, in r²SCAN+rVV10 without spin, then relaxed each glass's atoms and volume at 0 K. Springs kept the hot anions from pairing. So fast a quench leaves more disorder than a real glass has, and the composition may really crystallise or unmix.", "cells": 6, "density": {"method": "The volume that VASP's r²SCAN+rVV10 gave after the learned potential's quench.", "known_error": "It was 4% from the measured density (root mean square) in 45 oxide glasses and dense films.", "g_per_cm3": 6.05}, "thermal_conductivity": {"method": "Calculated by the harmonic theory of Allen and Feldman, in r²SCAN+rVV10 without spin, by our plane-wave PAW DFT code. That relaxed each cell's atoms again at its volume, to 0.003 eV/Å, and found its force constants by perturbation theory, at 500 eV and Γ. They were interpolated to 4×4×4 wavevectors, with the long-ranged forces of the Born charges. A mode's diffusivity sums its couplings to the others by the heat flux, and we gave that sum's delta function a Gaussian's standard deviation of 1 to 1.1 meV, which is four spacings of the lower half of the modes. The modes have Bose–Einstein statistics, and the structure is frozen at every temperature. Anharmonicity, the long free paths of sound waves, any electrons' heat and a film's interfaces are left out.", "known_error": "It usually reads low, and it failed its check on films. For about 55 bulk oxide glasses at room temperature, it gave a median 0.8 of the measured value, and 0.65 to 1.1 for eight in ten. About a quarter of those were measured as diffusivities, which we multiplied by our own heat capacities. For 19 oxide and nitride films the median was 0.8 too, but that range was 0.5 to 1.6, and it predicted the changes between one laboratory's films no better than assuming none. In–Zn and In–Ga–Zn oxides read 0.45 to 0.75, and no oxide of Hf or Zr could be checked. Other temperatures are nearly unchecked, and the cold values can be much lower still, as Si₃N₄'s was at 100 K.", "numerical_tests": "In tests on three to fourteen oxide cells each, other k-points, a higher cutoff or HSE06 moved the value at 300 K by under 2%. Twice the atoms moved Al₂O₃'s by 2%, and SiO₂'s by −1 ± 8%. VASP's force constants, with our own sum, agreed within 3% in two cells.", "at_300_k_w_per_m_k": 0.793, "its_standard_error_over_the_cells": 0.02, "by_cell_at_300_k_w_per_m_k": {"1": 0.862, "2": 0.718, "3": 0.825, "4": 0.823, "5": 0.784, "6": 0.743}, "thermal_diffusivity_at_300_k_mm2_per_s": 0.311, "by_temperature_w_per_m_k": {"100 K": 0.448, "150 K": 0.588, "200 K": 0.682, "250 K": 0.747, "300 K": 0.793, "400 K": 0.848, "500 K": 0.878, "600 K": 0.895}}, "minimum_thermal_conductivity": {"method": "Cahill and Pohl's formula, for comparison, with the speeds of sound from Voigt's averages of VASP's r²SCAN+rVV10 elastic constants. For those a learned potential proposed how the ions follow a strain.", "known_error": "For about 75 oxides and nitrides, the value at 300 K was a median 1.0 times the measured one, and 0.7 to 1.6 for eight in ten. Such cells' Young's moduli average about a fifth under the measured ones, so the speeds are probably a tenth low.", "longitudinal_and_transverse_speeds_km_per_s": [5.22, 2.65], "at_300_k_w_per_m_k": 0.96, "at_high_temperature_w_per_m_k": 1.1}, "thermodynamics": {"method": "Our harmonic sums over the same r²SCAN+rVV10 modes of our DFT code, at constant volume.", "known_error": "They weren't checked against measurements. They leave out anharmonicity, expansion, the glass transition and the configurational entropy.", "heat_capacity_j_per_g_k": {"100 K": 0.187, "150 K": 0.272, "200 K": 0.337, "250 K": 0.385, "300 K": 0.42, "400 K": 0.465, "500 K": 0.49, "600 K": 0.505}, "vibrational_entropy_at_300_k_j_per_k_and_mole_of_atoms": 21.2, "zero_point_energy_mev_per_atom": 64.7}, "vibrations": {"method": "Our sums over the same harmonic r²SCAN+rVV10 modes and Allen–Feldman diffusivities of our DFT code, with the cells pooled. A participation ratio is 1 where all atoms share a mode's energy equally.", "known_error": "They weren't checked against measurements. In four cells of various glasses, VASP's wavenumbers agreed within about 5 cm⁻¹ (root mean square). So small a cell describes the lowest band poorly, and overstates a localised mode's participation ratio.", "columns": ["per cent of the modes", "their mean diffusivity in mm²/s", "per cent of the conductivity at 300 K", "their mean participation ratio at Γ", "per cent of the infrared intensity at Γ, by the Born charges of every cell"], "by_wavenumber_per_cm": {"0 to 50": [1.5, 0.948, 6.0, 0.19, 0.2], "50 to 100": [8.8, 0.468, 16.9, 0.28, 1.3], "100 to 150": [11.7, 0.398, 18.8, 0.33, 2.0], "150 to 200": [10.0, 0.377, 14.8, 0.39, 4.0], "200 to 250": [9.0, 0.32, 10.9, 0.41, 5.9], "250 to 300": [8.0, 0.253, 7.3, 0.39, 7.0], "300 to 350": [6.8, 0.192, 4.4, 0.32, 7.8], "350 to 400": [5.4, 0.194, 3.4, 0.24, 10.6], "400 to 450": [5.2, 0.209, 3.2, 0.21, 13.0], "450 to 500": [6.0, 0.232, 3.8, 0.24, 13.3], "500 to 550": [5.7, 0.226, 3.3, 0.22, 10.5], "550 to 600": [5.9, 0.222, 3.0, 0.23, 8.7], "600 to 650": [5.6, 0.189, 2.2, 0.21, 6.6], "650 to 700": [4.9, 0.154, 1.4, 0.15, 4.4], "700 to 750": [3.3, 0.1, 0.5, 0.1, 2.8], "750 to 800": [1.8, 0.046, 0.1, 0.04, 1.6], "800 to 850": [0.5, 0.018, 0.0, 0.03, 0.4], "850 to 900": [0.1, 0.0, 0.0, 0.02, 0.0]}}, "dielectric_response": {"method": "Perturbation theory in r²SCAN+rVV10 by our DFT code, on a shifted 2×2×2 mesh, with the ions' part from the harmonic modes at Γ. One soft mode can dominate that part in a cell, so these are medians over every cell.", "known_error": "These weren't themselves checked against measurements. In 356 oxide cells both constants were a median 2% above those of a method in VASP, whose static constant erred by about 25% against measured oxides. That one was 1.6 to 1.8 times too high for five of nine films with much La or Zr, and only 0.4 to 0.6 of the four highest measured constants, those of Nb₂O₅, SrTa₂O₆, LaLuO₃ and a bismuth borate.", "electronic_dielectric_constant": 4.12, "static_dielectric_constant": 14.2, "mean_born_charges_e": {"Ga": 2.96, "In": 3.25, "O": -2.06, "Sn": 3.98, "Zn": 2.16}}, "notes_on_the_results": {"remarks": ["1 of the 6 melts showed Bragg peaks at first, and ended amorphous only when cooled again, faster."]}, "run_times": ["r²SCAN+rVV10 relaxation, perturbation theory with a field and Allen–Feldman sums in our DFT code, 6 runs (96 to 101 atoms): 512 to 883 s each on 16 vCPUs (AMD EPYC)."]}